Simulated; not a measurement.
{"formula": "Mg2SiO4", "space_group": "Cmc2_1", "property": "band gap", "method": {"name": "HSE06, without phonons or spin–orbit coupling, but for the values that name the coupling", "program": "dft"}, "values": {"band_gap_eV": 6.75, "gap_type": "direct", "valence_top_at": "Γ", "conduction_bottom_at": "Γ", "least_direct_gap_eV": 6.75, "band_gap_with_spin_orbit_eV": 6.75}, "measured": ["Measured on Mg2SiO4 (forsterite, Pnma): band gap 8.8 eV (298 K, approximate value).", "Measured on Mg2SiO4 (forsterite, Pnma): band gap 7.8 eV.", "Measured on Mg2SiO4 (forsterite, Pnma): band gap 8.8 eV.", "Measured on Mg2SiO4 (forsterite, Pnma): optical gap 7.5 eV (single crystal, onset of absorption, possibly excitonic, band gap may be higher, optical transmission)."], "structure": {"cell": {"a": 2.765, "b": 9.376, "c": 9.366}, "sites": [["Mg", "4a", 0, 0.1091, 0], ["Mg", "4a", 0, 0.3613, 0.169], ["Si", "4a", 0, 0.373, 0.8143], ["O", "4a", 0, 0.0061, 0.253], ["O", "4a", 0, 0.2477, 0.361], ["O", "4a", 0, 0.2946, 0.642], ["O", "4a", 0, 0.4548, 0.9776]], "relaxed_in": "r²SCAN", "starting_structure": "a calculated one from the Materials Project"}, "ground_state": {"method": "r²SCAN", "program": "dft", "energy_above_hull_meV_per_atom": 208, "band_gap_eV": 5.75, "magnetic_order": "none"}, "notes_on_the_results": {"notes": ["Spin–orbit coupling doesn't change the gap in r²SCAN on this structure, and so is taken not to change HSE06's.", "The remaining notes are on the crystal's structure and ground state.", "The crystal lies 208 meV per atom above another structure of this formula, a measured one (COD 9014297) in space group Pnma."], "on_the_method": {"known_error": "In our tests on 19 crystals other than halides to which it gave over 6 eV, HSE06 missed the measured gap, mostly an edge of absorption, by 0.65 eV on average, and was usually too narrow."}}, "run_times": {"this_property": ["HSE06 single point with band energies (14 atoms, 40 k-points, bands at 1 k-point): 14 s on 16 vCPUs (AMD EPYC).", "r²SCAN+SOC single point with band energies (14 atoms, 80 k-points, with a search for the band edges over many further k-points): 20 s on 16 vCPUs (AMD EPYC).", "Together these used 9.1 vCPU-minutes.", "Of these, the runs added for a study of the band edges with spin–orbit coupling (methods run: r²SCAN+SOC) used 5.3 vCPU-minutes.", "A calculation may also rest on runs that weren't added for it."]}}